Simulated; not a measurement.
{"material": "amorphous SiO₂/largely crystalline HfO₂ with an oxide layer of 50% Gd and 50% Nb", "family": "dipole layers between amorphous silica and largely crystalline hafnia", "design": {"dopant": "Nb", "codopant": "Gd", "share": 50}, "added_cations_1e14_per_cm2": {"Gd": 3.63, "Nb": 3.63}, "method": "Learned potentials made this structure. NEP89 quenched the two films, and PET-MAD relaxed them, and then, with every mass set to 25 u, melted the middle of the stack at 5000 K, held it at 3200 K for 4.5 ps, cooled it to 1400 K in 9 ps and then to 100 K, and relaxed it. r²SCAN in VASP at 420 eV (PAW, Γ point, dipole correction) then relaxed it for up to 12 steps, towards 0.12 eV/Å. Atoms tagged 0 stayed where the potentials put them, and those tagged 2 moved as one body. A threshold shift is the vacuum step of a blank, which is the same stack with a layer of HfO₂, less this stack's. The learned potential is poor for open 4f shells, so it melted Y in place of Gd, and only the DFT relaxation tells the two apart. There Gd is trivalent, with its 4f electrons held in the core, so their levels are left out of the gap. Our DFT code has no PAW file of Eu, Gd or Yb with 4f in the core, so VASP calculated these cells. The undoped ones are our DFT code's.", "check_against_measurements": "This method missed its check: for six elements, differences between mean shifts were 0.32 V off, where 0.25 was allowed and predicting no change gives 0.44. That supports a large change's direction, and not its size. The other quantities are unchecked. Measured with Gd alone, in other stacks: about −0.35 V from a cap of unknown dose, though +0.11 V without the gate's silicon overlayer (Caraveo-Frescas et al., Applied Physics Letters, 2012). No measured shift was compared for Nb.", "limits": "There is no silicon channel, gate metal or fixed charge, and the layer was put at the interface by hand. The potentials have no explicit long-range electrostatics. PET-MAD's energies favour large dipoles more than r²SCAN's do, so it probably exaggerates differences between layers. The slab's free faces can set its gap. The melt's height is fixed by an assumed volume for each oxide, which the added thickness mostly repeats.", "note": "This is one small glass. Its step scatters from glass to glass by 0.6 to 1.2 V, depending on the layer, so only the mean of many is a prediction. A state's shares are of its weight inside VASP's PAW spheres, and another division would give other shares.", "zero_of_the_shifts": "The blank only adds HfO₂ to HfO₂, which should shift nothing, yet its vacuum step lies 0.26 ± 0.05 V from that of the stack with no layer, for an unknown cause. So the zero of these shifts is unsure by about that much, and those from the blank were mostly more negative than the measured ones. This layer's mean shift is negative from the blank and positive from the stack with no layer, so the calculation doesn't show which way it moves a threshold.", "threshold_shift_of_all_cells_V": {"mean": -0.213, "standard_error": 0.074, "cells": 127, "mean_from_the_stack_with_no_layer": 0.05}, "r2SCAN": {"vacuum_step_hafnia_less_silica_eV": -1.949, "slab_gap_eV": 3.003, "highest_filled_state_shares": {"Si": 0.0, "O": 0.93, "Hf": 0.02, "Gd": 0.04, "Nb": 0.01}, "lowest_empty_state_shares": {"Si": 0.0, "O": 0.14, "Hf": 0.09, "Gd": 0.0, "Nb": 0.76}, "threshold_shift_V": 0.154, "largest_force_left_eV_per_angstrom": 0.099, "dopants": {"Gd": {"effective_coordination_number": 5.73, "oxygen_bond_angstrom": 2.31, "share_of_its_oxygens_on_Si": 0.42, "share_of_its_oxygens_on_Hf": 0.58}, "Nb": {"effective_coordination_number": 5.32, "oxygen_bond_angstrom": 1.984, "share_of_its_oxygens_on_Si": 0.13, "share_of_its_oxygens_on_Hf": 0.74}}, "Si_O_Si_bridges": 42, "oxygens_on_one_Si": 12, "O_O_bonds": 0}, "structure_from_the_learned_potentials": {"cell_angstrom": [10.5, 10.5, 29.0], "elements": "Si O O Si O O Si O O O O O O O O O O O Si Si O Si O O O O Si Si O O Si O O Si Si O Si O Si Si O O O O Si Si O O O O O O O Si Si O O O Si Si Si O O Si O O O Si O O O Si O O O O Hf O O O O Hf O O O O Hf O O O O O O Hf O Hf O O Hf O O O O Hf Hf Hf Hf Hf O Hf Hf Hf Hf O Hf Hf Hf O Hf O O O O Hf O Hf O O O O O O O O O O Hf O O Hf O Hf O O Gd Nb O O O O Nb O O O O O Nb O O Gd O Nb Gd O O Gd O O", "tags": "001001101000110110010000100110111011001001111000011011011100100101110101111211211112112222121222212212221121211121221122111221112212122211222112111111111111111111111111", "positions_angstrom": [[9.808, 4.388, 5.93], [6.827, 3.411, 7.724], [4.208, 6.446, 15.012], [0.954, 9.727, 6.378], [6.502, 7.398, 5.382], [4.816, 6.656, 9.863], [2.962, 4.475, 9.072], [2.878, 5.903, 8.286], [8.619, 7.533, 9.701], [0.759, 0.532, 5.392], [5.803, 4.938, 5.934], [9.678, 7.114, 7.386], [4.798, 5.817, 12.483], [4.714, 0.403, 11.592], [9.866, 4.404, 7.545], [3.081, 8.397, 9.059], [0.002, 5.629, 9.778], [4.779, 7.23, 7.219], [6.358, 0.833, 6.366], [9.37, 1.812, 10.649], [8.28, 4.0, 5.536], [10.03, 7.358, 5.822], [0.396, 3.266, 5.437], [7.738, 0.859, 7.264], [6.442, 4.213, 10.283], [0.888, 8.255, 5.696], [6.811, 3.658, 6.128], [10.015, 7.027, 10.39], [2.358, 9.872, 11.091], [4.859, 0.7, 7.082], [0.025, 4.222, 8.994], [2.865, 7.292, 11.457], [0.373, 2.818, 16.713], [3.263, 0.778, 7.516], [5.812, 3.377, 8.978], [3.183, 4.757, 10.659], [3.914, 7.117, 8.562], [10.159, 9.804, 7.4], [6.558, 2.787, 11.134], [6.037, 6.415, 6.577], [4.265, 3.652, 8.543], [6.77, 5.515, 14.141], [5.901, 1.976, 9.832], [1.566, 3.72, 8.854], [3.96, 6.091, 11.165], [0.844, 1.93, 6.242], [7.196, 6.24, 7.736], [6.655, 10.052, 5.385], [10.175, 5.834, 5.256], [2.544, 1.846, 11.75], [9.667, 6.867, 11.929], [2.39, 1.992, 6.805], [0.675, 8.119, 10.165], [3.272, 0.692, 10.833], [7.415, 8.677, 5.779], [10.48, 1.473, 11.755], [9.702, 3.179, 9.873], [3.261, 0.923, 9.185], [9.21, 0.554, 7.911], [8.287, 7.394, 8.154], [1.202, 2.016, 12.71], [6.299, 2.237, 5.521], [8.869, 8.301, 5.134], [2.227, 8.415, 10.459], [10.222, 1.77, 7.442], [7.961, 8.161, 13.577], [7.99, 2.115, 11.448], [3.104, 6.263, 16.155], [7.6, 8.695, 7.421], [9.146, 0.628, 9.535], [2.43, 9.941, 7.046], [9.364, 7.299, 13.438], [2.708, 7.769, 19.926], [8.98, 7.644, 16.268], [6.126, 5.285, 20.154], [6.151, 8.853, 23.854], [0.366, 8.236, 16.059], [9.708, 0.219, 20.277], [2.653, 8.856, 23.856], [2.521, 2.352, 19.449], [5.802, 7.784, 19.37], [8.083, 1.732, 19.813], [2.7, 1.72, 16.514], [4.398, 6.45, 21.852], [4.301, 10.128, 18.299], [7.779, 0.523, 18.371], [4.396, 2.453, 23.428], [9.649, 6.414, 23.813], [0.899, 9.175, 22.043], [2.649, 3.601, 23.866], [2.934, 4.574, 15.996], [6.147, 1.16, 23.799], [2.095, 9.557, 16.309], [2.65, 10.29, 22.323], [0.892, 1.205, 21.843], [6.151, 10.291, 22.326], [4.395, 1.2, 21.842], [6.334, 4.269, 16.233], [9.651, 10.295, 22.329], [9.651, 8.858, 23.861], [9.608, 5.639, 19.804], [4.4, 9.173, 22.037], [7.9, 1.204, 21.847], [4.401, 7.707, 23.433], [9.904, 4.048, 18.11], [4.437, 1.283, 19.648], [0.897, 2.453, 23.433], [6.12, 3.951, 18.294], [6.144, 3.601, 23.856], [1.096, 6.403, 19.636], [7.658, 6.648, 19.621], [7.936, 9.255, 15.387], [7.902, 7.707, 23.433], [1.557, 6.598, 15.68], [6.148, 5.041, 22.332], [2.648, 5.042, 22.338], [4.264, 6.415, 19.597], [10.155, 2.624, 19.647], [0.9, 7.709, 23.438], [9.648, 1.162, 23.804], [9.277, 5.901, 14.278], [6.123, 2.48, 19.914], [1.255, 4.882, 18.255], [9.65, 5.044, 22.339], [7.903, 6.453, 21.851], [0.902, 0.927, 16.016], [7.294, 5.814, 17.894], [6.05, 10.436, 20.198], [7.9, 3.927, 22.046], [7.904, 9.176, 22.04], [2.654, 5.286, 20.309], [2.65, 6.414, 23.809], [6.66, 7.521, 15.704], [2.645, 1.159, 23.794], [0.899, 3.928, 22.051], [6.153, 6.411, 23.804], [2.854, 3.383, 17.682], [2.546, 10.449, 20.2], [4.395, 3.924, 22.041], [7.898, 2.455, 23.433], [9.647, 3.604, 23.865], [2.428, 9.113, 18.455], [0.976, 0.222, 18.207], [0.896, 6.456, 21.855], [4.258, 0.209, 16.125], [7.643, 5.863, 15.799], [9.776, 10.11, 15.914], [4.719, 2.365, 17.872], [8.062, 3.325, 18.543], [4.794, 9.68, 14.144], [6.634, 9.486, 18.577], [1.02, 3.526, 13.256], [8.152, 8.471, 18.945], [4.271, 4.811, 18.341], [0.774, 7.862, 18.191], [5.798, 2.767, 12.56], [5.574, 0.746, 13.339], [6.389, 9.809, 16.676], [3.413, 7.132, 17.538], [0.518, 4.646, 14.992], [0.048, 8.193, 14.066], [0.861, 1.149, 19.807], [5.067, 4.2, 14.324], [7.238, 0.233, 13.971], [4.869, 1.816, 14.705], [5.634, 7.458, 13.754], [9.278, 4.875, 16.45], [1.225, 1.111, 14.087]]}, "structure_after_r2SCAN": {"cell_angstrom": [10.5, 10.5, 29.0], "elements": "Si O O Si O O Si O O O O O O O O O O O Si Si O Si O O O O Si Si O O Si O O Si Si O Si O Si Si O O O O Si Si O O O O O O O Si Si O O O Si Si Si O O Si O O O Si O O O Si O O O O Hf O O O O Hf O O O O Hf O O O O O O Hf O Hf O O Hf O O O O Hf Hf Hf Hf Hf O Hf Hf Hf Hf O Hf Hf Hf O Hf O O O O Hf O Hf O O O O O O O O O O Hf O O Hf O Hf O O Gd Nb O O O O Nb O O O O O Nb O O Gd O Nb Gd O O Gd O O", "tags": "001001101000110110010000100110111011001001111000011011011100100101110101111211211112112222121222212212221121211121221122111221112212122211222112111111111111111111111111", "positions_angstrom": [[9.808, 4.388, 5.93], [6.827, 3.411, 7.724], [4.052, 6.284, 14.974], [0.954, 9.727, 6.378], [6.502, 7.398, 5.382], [4.783, 6.613, 9.874], [2.936, 4.454, 9.025], [2.878, 5.903, 8.286], [8.601, 7.506, 9.703], [0.759, 0.532, 5.392], [5.803, 4.938, 5.934], [9.678, 7.114, 7.386], [4.683, 5.654, 12.455], [4.708, 0.27, 11.487], [9.866, 4.404, 7.545], [3.052, 8.374, 9.071], [0.008, 5.59, 9.758], [4.779, 7.23, 7.219], [6.358, 0.833, 6.366], [9.362, 1.768, 10.636], [8.28, 4.0, 5.536], [10.03, 7.358, 5.822], [0.396, 3.266, 5.437], [7.738, 0.859, 7.264], [6.415, 4.166, 10.303], [0.888, 8.255, 5.696], [6.811, 3.658, 6.128], [9.98, 6.96, 10.391], [2.306, 9.834, 11.074], [4.859, 0.7, 7.082], [0.022, 4.186, 8.981], [2.84, 7.25, 11.462], [0.148, 2.544, 16.721], [3.263, 0.778, 7.516], [5.808, 3.357, 8.972], [3.093, 4.712, 10.619], [3.914, 7.117, 8.562], [10.159, 9.804, 7.4], [6.54, 2.718, 11.112], [6.037, 6.415, 6.577], [4.265, 3.652, 8.543], [6.631, 5.318, 14.066], [5.91, 1.93, 9.785], [1.556, 3.686, 8.783], [3.887, 6.021, 11.14], [0.844, 1.93, 6.242], [7.196, 6.24, 7.736], [6.655, 10.052, 5.385], [10.175, 5.834, 5.256], [2.557, 1.751, 11.772], [9.577, 6.7, 11.901], [2.39, 1.992, 6.805], [0.632, 8.067, 10.216], [3.252, 0.621, 10.802], [7.415, 8.677, 5.779], [10.478, 1.38, 11.71], [9.722, 3.13, 9.867], [3.234, 0.913, 9.175], [9.21, 0.554, 7.911], [8.287, 7.394, 8.154], [1.184, 1.887, 12.691], [6.299, 2.237, 5.521], [8.869, 8.301, 5.134], [2.187, 8.37, 10.466], [10.222, 1.77, 7.442], [7.849, 7.975, 13.558], [7.987, 2.085, 11.436], [2.949, 6.071, 16.109], [7.6, 8.695, 7.421], [9.124, 0.593, 9.527], [2.43, 9.941, 7.046], [9.252, 7.118, 13.403], [2.484, 7.509, 19.856], [8.838, 7.433, 16.198], [5.899, 5.029, 20.076], [5.907, 8.585, 23.752], [0.215, 8.048, 16.004], [9.46, -0.063, 20.183], [2.409, 8.588, 23.753], [2.315, 2.1, 19.359], [5.574, 7.515, 19.322], [7.834, 1.473, 19.724], [2.49, 1.54, 16.451], [4.154, 6.182, 21.749], [4.092, 9.894, 18.23], [7.561, 0.269, 18.286], [4.152, 2.184, 23.325], [9.405, 6.146, 23.71], [0.656, 8.907, 21.94], [2.406, 3.333, 23.763], [2.776, 4.385, 15.961], [5.903, 0.892, 23.696], [1.925, 9.347, 16.242], [2.406, 10.022, 22.22], [0.648, 0.936, 21.74], [5.908, 10.023, 22.223], [4.152, 0.932, 21.74], [6.127, 4.06, 16.163], [9.407, 10.026, 22.226], [9.407, 8.59, 23.758], [9.385, 5.378, 19.726], [4.157, 8.905, 21.934], [7.656, 0.936, 21.744], [4.157, 7.438, 23.33], [9.654, 3.795, 18.057], [4.229, 1.051, 19.556], [0.653, 2.184, 23.33], [5.913, 3.707, 18.201], [5.9, 3.333, 23.753], [0.872, 6.152, 19.534], [7.424, 6.401, 19.558], [7.796, 9.063, 15.342], [7.658, 7.439, 23.331], [1.41, 6.419, 15.647], [5.904, 4.773, 22.229], [2.404, 4.774, 22.236], [4.039, 6.158, 19.535], [9.886, 2.378, 19.585], [0.656, 7.44, 23.335], [9.404, 0.894, 23.701], [9.14, 5.704, 14.221], [5.896, 2.238, 19.84], [1.014, 4.649, 18.15], [9.406, 4.776, 22.236], [7.659, 6.184, 21.748], [0.721, 0.726, 15.959], [7.115, 5.549, 17.85], [5.827, 10.195, 20.118], [7.656, 3.658, 21.943], [7.66, 8.907, 21.938], [2.413, 5.027, 20.21], [2.406, 6.145, 23.706], [6.498, 7.334, 15.677], [2.402, 0.891, 23.691], [0.655, 3.66, 21.948], [5.909, 6.143, 23.701], [2.645, 3.175, 17.629], [2.312, 10.179, 20.113], [4.151, 3.656, 21.938], [7.654, 2.187, 23.33], [9.403, 3.335, 23.762], [2.247, 8.858, 18.391], [0.772, -0.052, 18.094], [0.652, 6.187, 21.752], [4.057, 0.023, 16.019], [7.488, 5.652, 15.735], [9.617, 9.901, 15.845], [4.505, 2.133, 17.799], [7.822, 3.029, 18.418], [4.672, 9.523, 14.033], [6.386, 9.219, 18.474], [1.02, 3.399, 13.224], [7.929, 8.19, 18.846], [4.067, 4.566, 18.285], [0.603, 7.622, 18.109], [5.741, 2.629, 12.513], [5.513, 0.603, 13.272], [6.193, 9.604, 16.567], [3.248, 6.909, 17.508], [0.382, 4.458, 14.97], [-0.051, 7.99, 14.032], [0.622, 0.893, 19.701], [4.859, 4.03, 14.257], [7.175, 0.055, 13.94], [4.747, 1.657, 14.642], [5.489, 7.325, 13.685], [9.083, 4.583, 16.373], [1.123, 0.959, 14.05]]}, "run_times": ["melt and quench of 2 cells with the learned potential PET-MAD, 64 runs (168 atoms): 2,176 to 6,065 s each on 4 vCPUs (AMD EPYC, Intel Xeon).", "r²SCAN relaxation in VASP, 128 runs (168 atoms): 936 to 8,833 s each on 16 vCPUs (AMD EPYC, Intel Xeon).", "HSE06 single point in VASP, 4 runs (168 atoms): 1,689 to 2,091 s each on 16 vCPUs (AMD EPYC)."]}